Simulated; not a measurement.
{"formula": "K3MnF6", "space_group": "P2_1/c", "property": "effective masses", "method": {"name": "r²SCAN+U without spin–orbit coupling or phonons, as the bare bands' conductivity masses, averaged over each edge's carriers at 300 K", "program": "The DFT code and BoltzTraP2 26.3.1"}, "notes": ["A carrier's mass is the harmonic mean over directions.", "The distance to the next band is the least at one k-point, among the states within 0.1 eV of the edge.", "A density-of-states mass is that of one band with both spins which would hold as many carriers.", "The moments are held in their order, which a real crystal may have lost at 300 K. Another order, even of nearly the same energy, can halve or double a heavy mass.", "Values are capped at 50 mₑ. A heavier mass is only rough, and the interpolation's noise can make it far too light.", "These masses can depend strongly on the U, and with the same U two codes differed by a quarter in one of our tests. Real carriers in such a crystal may hop as small polarons, which are left out.", "Coordinates of k are in the reciprocal axes of the conventional cell.", "The remaining notes are on the crystal's structure and ground state.", "In our tests on five chlorides and bromides, the gap in r²SCAN with a U was up to 1.5 eV too narrow. We have tested no fluoride, whose gap may be several eV too narrow.", "r²SCAN+U can choose the wrong magnetic order, or give one to a crystal that really has none."], "caution": "Some of these results are doubtful; see the notes after them.", "structure": {"cell": {"a": 5.992, "b": 6.152, "c": 10.617, "beta": 122.5}, "sites": [["K", "2a", 0, 0, 0], ["K", "4e", 0.262, 0.0472, 0.7528], ["Mn", "2d", 0.5, 0, 0.5], ["F", "4e", 0.1907, 0.0365, 0.2775], ["F", "4e", 0.2851, 0.6649, 0.041], ["F", "4e", 0.3911, 0.2439, 0.0502]], "relaxed_in": "r²SCAN+U (U = 1.7 eV on Mn)", "starting_structure": "a guess, made by putting other elements into a known structure and scaling its cell"}, "values": {"electron_mass_mₑ": 15, "electron_masses_by_direction_mₑ": {"along b": 9.5, "along a": 11, "normal to the ab plane": "over 50"}, "electron_density_of_states_mass_mₑ": 11, "effective_density_of_conduction_states_at_300_K_per_cm3": 9.2e+20, "conduction_bottom_at": "zone-boundary point k = (0.5, 0.5, 0)", "distance_to_the_next_conduction_band_of_its_spin_eV": 0.0, "distance_to_the_conduction_bottom_of_the_other_spin_eV": 2.08, "hole_mass_mₑ": 10, "hole_masses_by_direction_mₑ": {"at 2° from the normal to the ab plane": 3.5, "across that direction": "over 50"}, "hole_density_of_states_mass_mₑ": 12, "effective_density_of_valence_states_at_300_K_per_cm3": 1.1e+21, "valence_top_at": "zone-boundary point k = (0.5, 0, 0)", "distance_to_the_next_valence_band_of_its_spin_eV": 0.0, "distance_to_the_valence_top_of_the_other_spin_eV": 2.27}, "ground_state": {"method": "r²SCAN+U", "program": "dft", "energy_above_hull_meV_per_atom": 0, "magnetic_order": "ferromagnetic", "kind_of_order_is_decided_in_this_method": false}, "notes_on_the_results": {"notes": ["Electrons, whose edge lies at the zone-boundary point k = (0.5, 0.5, 0): 9.54 mₑ along b, 11.1 along a and over 3000 normal to the ab plane, with a harmonic mean of 15.3. Their density-of-states mass, that of one band with both spins which would hold as many carriers as all their valleys do, is 11.1 mₑ. Two bands of one spin meet at the edge, to within 5 meV. The other spin's edge lies about 2.08 eV higher.", "Holes, whose edge lies at the zone-boundary point k = (0.5, 0, 0): 3.53 mₑ at 2° from the normal to the ab plane and 120 across that direction, with a harmonic mean of 9.98. Their density-of-states mass, that of one band with both spins which would hold as many carriers as all their valleys do, is 12.4 mₑ. At the edge's own wavevector, the next band of its spin lies 0.01 eV lower. Among the states within 0.1 eV of the edge, that vertical distance falls to zero. The other spin's edge lies about 2.27 eV lower.", "The gap of these bands, 1.74 eV, is well under HSE06's, 3.58, but HSE06 can overstate the gaps of such compounds, so either may be the nearer.", "The remaining notes are on the crystal's structure and ground state.", "Learned potentials relaxed some other structures of this formula and put them higher, and DFT didn't calculate them, so one may still be lower.", "The magnetic order is undecided, since the lowest states are too close to rank with confidence."], "on_the_method": {"known_error": "We have no test on magnets or on bands as narrow as its electrons' and holes', whose masses depend strongly on the functional and the U, and whose real carriers often hop as small polarons."}}, "run_times": {"this_property": ["r²SCAN+U single point with band energies, 5 runs (20 atoms, 140 k-points, spin-polarised): from 26 s (bands at 1 k-point) to 2.7 min (bands at 320 k-points) on 16 vCPUs (Intel Xeon), summing to 7.4 min.", "BoltzTraP2, band interpolation and Boltzmann transport (20 atoms, 4 bands, 310 irreducible k-points): 4 s on 4 vCPUs (AMD EPYC).", "Together these used 2.0 vCPU-hours."]}}